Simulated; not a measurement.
{"formula": "Mg2TaWO6", "space_group": "R3", "property": "refractive index and optical absorption", "method": {"name": "r²SCAN+U by independent particles, moved to HSE06's gap, without excitons, local fields, phonons or spin–orbit coupling", "program": "dft", "known_error": "We have no test on magnets, and in our tests on 54 other crystals with direct gaps over 1.2 eV, it missed the refractive index measured below the gap by 3% on average."}, "notes": ["In a magnet one shift for all transitions is crude, and those within an ion's own shell, which colour many such crystals, are missing. If p, d or f levels of W form a band edge, spin–orbit coupling mixes them, which can brighten a weak or forbidden transition, though not one that parity forbids.", "Spin–orbit coupling, which is left out, may change the gap and this spectrum.", "The onsets share the error of HSE06's gap. In our one test on a magnet of a 4d or 5d metal HSE06's gap was about 2 eV wider than the measured one, and in 44 magnetic insulators of 3d metals it missed by 0.7 eV on average.", "The remaining notes are on the crystal's structure and ground state.", "The gap in r²SCAN+U may be too narrow, but a U on Mo or W can also open a gap in a crystal that is really a metal.", "The magnetic orders were compared without spin–orbit coupling, which is strong on W, and can change which is lowest.", "r²SCAN+U can choose the wrong magnetic order, or give one to a crystal that really has none."], "caution": "Some of these results are doubtful; see the notes after them.", "structure": {"cell": {"a": 5.23, "c": 14.097}, "sites": [["Mg", "3a", 0, 0, 0], ["Mg", "3a", 0, 0, 0.4964], ["Ta", "3a", 0, 0, 0.2049], ["W", "3a", 0, 0, 0.7041], ["O", "9b", 0.0282, 0.6885, 0.2732], ["O", "9b", 0.0404, 0.3709, 0.7778]], "relaxed_in": "r²SCAN+U (U = 3 eV on W)", "starting_structure": "a calculated one from the Alexandria database"}, "values": {"refractive_index_at_long_wavelengths": 2.21, "electronic_permittivity": 4.9, "refractive_index_at_589_nm": 2.46, "refractive_index_at_589_nm_by_polarisation": {"across c": 2.44, "along c": 2.48}, "birefringence_at_long_wavelengths": 0.02, "birefringence_at_589_nm": 0.036, "abbe_number": null, "onset_of_direct_absorption_at_1_per_μm_eV": 2.41, "onset_above_band_gap_eV": 0.03, "onset_of_direct_absorption_at_10_per_μm_eV": 2.47, "direct_absorption_at_589_nm_per_μm": 0, "efficiency_of_an_ideal_solar_cell_0.5_μm_thick_by_direct_absorption_percent": 12.8}, "ground_state": {"method": "r²SCAN+U", "program": "dft", "energy_above_hull_meV_per_atom": 113, "magnetic_order": "antiferromagnetic"}, "notes_on_the_results": {"notes": ["Every transition is moved down by 0.30 eV, which makes the least direct gap 2.41 eV, as in HSE06. The band gap in HSE06 is 2.38 eV, and without phonons nothing is absorbed between the two.", "The transition across r²SCAN+U's least direct gap is weak: its Kane energy 2|p|²/m is 0.05 eV, as a mean over polarisations (0.07 across c and 0.02 along c). No transition at that point up to 3.0 eV higher has a mean Kane energy of 1 eV. But absorption is strong just above that gap, so the transition across the least direct gap doesn't describe the edge.", "Up to 9 eV, the mean ε₂, smoothed by 0.1 eV, has peaks of 4.6 at 2.8 eV, 0.58 at 4.6 eV and 5.3 at 5.9 eV.", "The mean index rises by 0.2980 from 656 to 486 nm, for an Abbe number of 4.9, which doesn't count, since the crystal absorbs at or near those wavelengths.", "Sunlight (AM1.5G) offers 7.8 mA/cm² above the band gap of 2.38 eV, of which a film 500 nm thick on a mirror, with no reflection at its front, absorbs 6.7. With only the radiative loss of a perfect absorber with that gap, a film's efficiency would be 12.8%.", "HSE06 can hold up moments and open a false gap in a compound of a 4d or 5d metal that is really a metal, as many ruthenates and molybdates are.", "The remaining notes are on the crystal's structure and ground state.", "Learned potentials relaxed some other structures of this formula and put them higher, and DFT didn't calculate them, so one may still be lower.", "The lowest calculated mixture of competing phases rests on the fitted energy of W, with which that metal's compounds are usually off by 0.1 eV for each of its atoms, and seldom by over 0.3. Alloys and other metal-rich compounds of W are left out in r²SCAN+U, and one of them might lower the mixture."]}, "run_times": {"this_property": ["HSE06 single point with band energies (20 atoms, 32 k-points, bands at 4 k-points, spin-polarised): 55 s on 16 vCPUs (AMD EPYC).", "PBEsol+U single point (20 atoms, 16 k-points, spin-polarised): 6 s on 4 vCPUs (AMD EPYC).", "HSE06 single point (20 atoms, 32 k-points, spin-polarised): 27 s on 16 vCPUs (AMD EPYC).", "r²SCAN+U single point with independent-particle optics (20 atoms, 196 k-points, 156 bands, k·p interpolation between the k-points, spin-polarised): 67 s on 16 vCPUs (AMD EPYC).", "r²SCAN+U single point with independent-particle optics (20 atoms, 196 k-points, 1 k-point for the optics, 50 empty bands, spin-polarised): 35 s on 16 vCPUs (AMD EPYC).", "Together these used 49 vCPU-minutes."]}}